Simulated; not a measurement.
{"material": "NiSi₂ on InP(001)", "family": "semiconductors under one contact", "design": {"semiconductor": "InP", "face": "(001)", "contact": "NiSi2"}, "name": "NiSi₂ on InP(001)", "semiconductor": "InP", "semiconductor_face": "(001)", "contact": "NiSi2", "contact_structure": "fluorite type", "contact_space_group": "Fm-3m", "spin": "none, so any magnetic order is left out", "terminating_element": null, "segregated_element": null, "method": "Periodic cells of alternating semiconductor and contact, each with two interfaces and its own orientation of the contact, which takes the strain. The learned potential PET-MAD chose each cell's endings and arrangement. Our DFT code then relaxed all but the semiconductor's middle in r²SCAN (PAW, 480 eV). A barrier joins r²SCAN's Fermi level to the bulk's HSE06 band edges through the electrostatic potential in that middle, with spin–orbit coupling in the valence edge. It and the interface energy are means of the cell's two interfaces. The interface energy is against the bulk semiconductor and the strained contact, whose strain energy is the learned potential's, at the chemical potentials given, which are in the middle of any range that is left free, and against the pure element for any added atoms. That with no reservoir has each cell at the potentials that favour it least, of those that the two crystals allow. A relaxation has settled once its forces are under 0.12 eV/Å and the next step promises under 0.03 eV, or once they are under 0.35 eV/Å and two steps have gained under 0.03 eV.", "check_against_measurements": {"summary": "The calculated electron barriers were compared with 84 published values, for cleanly laid metals and a few silicides on 16 semiconductors, and their difference between two semiconductors under one contact was 0.42 eV off (root mean square), or 0.38 eV without two partly finished cases. Diamond, SiC, GaN and ZnO were then set aside, as their barriers had been 0.6 to 1.2 eV off in separate checks of changing the contact, and on the other eleven it was 0.30 eV off, against 0.58 eV for predicting none, with barriers that were 0.16 eV too low on average, and nearly 0.4 eV on ZnS, ZnTe and CdTe. The difference between two contacts on one III–V crystal was worse than predicting none, and so was that between two nitrides or other such compounds on Si or Ge. On Ge, counting a later comparison, six of the seven contacts that were calculated under 0.35 eV measure 0.49 to 0.60. The ordered alloys, InAs, GaSb, AlSb, AlP, BP, BAs, BeTe, CdSe, the polar faces of CdS, compound contacts on any of these but Si and Ge, hole barriers, interface energies and the effect of changing the face are unchecked.", "properties": {"electron barrier": {"bar": "missed, with an error in a change of 0.42 eV, against a bar of 0.40 and 1.50 for predicting no change, once two partly finished cases are counted", "least_change_taken_as_resolved": "0.45 eV"}}, "failed": {"a barrier's change between two contacts on one III–V crystal": "an error in a change of 0.22 eV, against a bar of 0.40 and 0.17 for predicting no change", "a barrier's change between two nitrides or other such compounds on Si or Ge": "an error in a change of 0.36 eV, against a bar of 0.40 and 0.26 for predicting no change"}}, "notes": ["with one cell, the barrier is that of the arrangement found, and another search could give a different one", "every interface is clean and at 0 K; the search lets the outer 3 to 4 Å of each crystal mix, which for a reactive metal can take up most or all of the contact, as that may be only 11 Å thick", "the search is short and can miss the lowest arrangement, and the barriers have no image lowering or band bending", "the k-mesh is shifted to leave out the zone's centre, so states at a band's very edge aren't sampled; a negative barrier means that the Fermi level lies in the band, and its size is rough", "VASP supplied the band edges' small steps from the k-mesh to the true extrema, and the spin–orbit shift"], "caution": "Some of these results are doubtful; see the notes after them.", "electron_barrier_eV": 0.43, "hole_barrier_eV": 0.91, "hse06_band_gap_eV": 1.34, "interface_energy_J_per_m2": 0.99, "interface_energy_with_no_reservoir_J_per_m2": 1.47, "values_are": "means over the cells", "cells_without_a_result": 0, "barrier_standard_error_eV": 0.14, "barrier_standard_error_is": "from the 0.14 eV by which such a contact's cells usually scatter", "chemical_potentials_against_the_elements_eV": {"In": -0.38, "P": -0.38, "Ni": -0.53, "Si": -0.26}, "cells": [{"contact_face": "(100)", "contact_strains_percent": [-1.9, -1.9], "area_angstrom2": 69.7, "formula": "In32Ni30P36Si50", "electron_barrier_eV": 0.43, "hole_barrier_eV": 0.91, "interface_energy_J_per_m2": 0.99, "k_mesh": [4, 4, 1], "largest_force_eV_per_angstrom": 0.034, "relaxation_settled": true, "thickest_mixed_layer_angstrom": 0.0, "contact_atoms": 80, "contact_atoms_over_3.6_angstrom_from_the_semiconductors": 52, "structure_from_the_learned_potential": {"lattice_angstrom": [[8.349, 0.0, 0.0], [0.0, 8.349, 0.0], [-1.244, -3.733, 39.525]], "species": ["Ni", "Ni", "Ni", "Ni", "Ni", "Si", "Si", "Si", "Si", "Si", "Si", "Si", "Si", "Si", "Si", "Ni", "Ni", "Ni", "Ni", "Ni", "P", "P", "P", "P", "In", "In", "In", "In", "P", "P", "P", "P", "In", "In", "In", "In", "P", "P", "P", "P", "In", "In", "In", "In", "P", "P", "P", "P", "In", "In", "In", "In", "P", "P", "P", "P", "In", "In", "In", "In", "P", "P", "P", "P", "In", "In", "In", "In", "P", "P", "P", "P", "In", "In", "In", "In", "P", "P", "P", "P", "In", "In", "In", "In", "P", "P", "P", "P", "Ni", "Ni", "Ni", "Ni", "Ni", "Si", "Si", "Si", "Si", "Si", "Si", "Si", "Si", "Si", "Si", "Ni", "Ni", "Ni", "Ni", "Ni", "Si", "Si", "Si", "Si", "Si", "Si", "Si", "Si", "Si", "Si", "Ni", "Ni", "Ni", "Ni", "Ni", "Si", "Si", "Si", "Si", "Si", "Si", "Si", "Si", "Si", "Si", "Ni", "Ni", "Ni", "Ni", "Ni", "Si", "Si", "Si", "Si", "Si", "Si", "Si", "Si", "Si", "Si"], "cartesian_positions_angstrom": [[0.809, 6.647, -15.722], [7.533, 1.667, -15.722], [5.833, 4.991, -15.708], [2.51, 3.324, -15.705], [4.172, 8.33, -15.698], [5.001, 6.663, -14.324], [3.344, 1.649, -14.325], [7.532, 5.798, -14.302], [2.448, 7.506, -14.309], [0.813, 2.516, -14.303], [8.348, 8.332, -14.305], [5.895, 0.809, -14.309], [1.709, 4.994, -14.264], [6.633, 3.32, -14.267], [4.172, 4.159, -14.2], [6.695, 7.457, -13.042], [1.651, 0.857, -13.043], [8.344, 4.156, -13.014], [5.0, 2.404, -13.014], [3.343, 5.914, -13.014], [3.692, 1.031, -11.884], [4.652, 7.28, -11.879], [7.971, 5.999, -11.793], [0.374, 2.312, -11.793], [6.318, 2.138, -10.733], [2.022, 6.197, -10.734], [6.228, 6.342, -9.994], [2.119, 2.0, -9.999], [2.143, 4.274, -8.894], [6.212, 4.068, -8.893], [6.291, 0.224, -8.844], [2.059, 8.119, -8.848], [4.176, 4.172, -7.353], [4.172, 8.348, -7.402], [0.001, 4.173, -7.444], [0.002, 8.348, -7.344], [4.191, 6.27, -5.903], [4.16, 2.075, -5.902], [-0.013, 6.235, -5.914], [0.014, 2.11, -5.913], [6.262, 2.087, -4.428], [6.262, 6.262, -4.428], [2.087, 2.087, -4.428], [2.087, 6.262, -4.428], [6.262, 4.174, -2.952], [6.262, 0.0, -2.952], [2.087, 4.174, -2.952], [2.087, 0.0, -2.952], [0.0, 8.349, -1.476], [0.0, 4.174, -1.476], [4.174, 8.349, -1.476], [4.174, 4.174, -1.476], [0.0, 2.087, 0.0], [0.0, 6.262, 0.0], [4.174, 2.087, 0.0], [4.174, 6.262, 0.0], [2.087, 6.262, 1.476], [2.087, 2.087, 1.476], [6.262, 6.262, 1.476], [6.262, 2.087, 1.476], [2.087, 0.0, 2.952], [2.087, 4.174, 2.952], [6.262, 0.0, 2.952], [6.262, 4.174, 2.952], [4.174, 4.174, 4.428], [4.174, 8.349, 4.428], [0.0, 4.174, 4.428], [0.0, 0.0, 4.428], [4.201, 6.248, 5.914], [4.165, 2.102, 5.903], [-0.025, 6.275, 5.913], [0.01, 2.07, 5.902], [6.262, 2.086, 7.354], [6.263, 6.261, 7.445], [2.086, 2.087, 7.4], [2.087, 6.266, 7.342], [1.862, 4.204, 8.84], [2.314, 8.322, 8.846], [6.362, 4.121, 8.894], [6.163, 0.05, 8.895], [4.087, 4.149, 9.998], [0.086, 0.027, 10.003], [4.232, 8.297, 10.729], [8.296, 4.23, 10.725], [4.409, 5.895, 11.792], [8.099, 6.628, 11.795], [1.031, 1.618, 11.88], [3.134, 2.571, 11.882], [4.498, 1.262, 13.015], [8.01, 2.92, 13.014], [6.252, 6.264, 13.014], [1.198, 7.919, 13.04], [2.958, 4.615, 13.041], [6.256, 2.089, 14.197], [5.421, 7.979, 14.265], [7.094, 4.553, 14.265], [2.082, 6.268, 14.301], [2.905, 0.364, 14.309], [1.256, 3.814, 14.309], [7.895, 7.079, 14.304], [4.616, 5.448, 14.305], [0.415, 1.263, 14.324], [3.751, 2.922, 14.323], [2.085, 2.09, 15.7], [7.093, 0.429, 15.707], [5.426, 3.751, 15.707], [3.769, 7.079, 15.722], [0.401, 5.453, 15.722], [6.261, 2.09, 17.019], [2.922, 0.415, 17.026], [7.925, 7.11, 17.047], [4.6, 5.421, 17.046], [1.252, 3.767, 17.024], [2.086, 6.266, 17.034], [7.092, 4.595, 17.024], [3.758, 2.924, 17.041], [0.414, 1.256, 17.043], [5.429, 7.936, 17.026], [2.917, 4.592, 18.408], [7.93, 2.93, 18.4], [4.592, 1.254, 18.404], [1.26, 7.939, 18.412], [6.263, 6.266, 18.412], [3.757, 2.924, 19.762], [0.422, 1.262, 19.759], [5.428, 7.935, 19.762], [2.094, 6.266, 19.764], [7.102, 4.596, 19.762], [7.936, 7.1, 19.762], [4.591, 5.434, 19.758], [1.252, 3.758, 19.762], [6.263, 2.094, 19.759], [2.927, 0.423, 19.771], [0.425, 5.428, 21.119], [5.425, 3.768, 21.115], [2.087, 2.092, 21.126], [7.101, 0.424, 21.11], [3.763, 7.102, 21.126], [1.252, 3.763, 22.5], [6.257, 2.085, 22.474], [2.927, 0.424, 22.504], [7.947, 7.112, 22.477], [4.603, 5.432, 22.499], [5.431, 7.941, 22.498], [2.092, 6.269, 22.484], [7.1, 4.598, 22.489], [3.761, 2.927, 22.483], [0.422, 1.255, 22.501]]}, "structure_relaxed_in_r2scan": {"lattice_angstrom": [[8.349, 0.0, 0.0], [0.0, 8.349, 0.0], [-1.25, -3.738, 39.559]], "species": ["Ni", "Ni", "Ni", "Ni", "Ni", "Si", "Si", "Si", "Si", "Si", "Si", "Si", "Si", "Si", "Si", "Ni", "Ni", "Ni", "Ni", "Ni", "P", "P", "P", "P", "In", "In", "In", "In", "P", "P", "P", "P", "In", "In", "In", "In", "P", "P", "P", "P", "In", "In", "In", "In", "P", "P", "P", "P", "In", "In", "In", "In", "P", "P", "P", "P", "In", "In", "In", "In", "P", "P", "P", "P", "In", "In", "In", "In", "P", "P", "P", "P", "In", "In", "In", "In", "P", "P", "P", "P", "In", "In", "In", "In", "P", "P", "P", "P", "Ni", "Ni", "Ni", "Ni", "Ni", "Si", "Si", "Si", "Si", "Si", "Si", "Si", "Si", "Si", "Si", "Ni", "Ni", "Ni", "Ni", "Ni", "Si", "Si", "Si", "Si", "Si", "Si", "Si", "Si", "Si", "Si", "Ni", "Ni", "Ni", "Ni", "Ni", "Si", "Si", "Si", "Si", "Si", "Si", "Si", "Si", "Si", "Si", "Ni", "Ni", "Ni", "Ni", "Ni", "Si", "Si", "Si", "Si", "Si", "Si", "Si", "Si", "Si", "Si"], "cartesian_positions_angstrom": [[0.791, 6.632, -15.742], [7.547, 1.687, -15.741], [5.835, 4.997, -15.713], [2.509, 3.32, -15.71], [4.17, 8.33, -15.708], [5.006, 6.67, -14.328], [3.334, 1.646, -14.33], [7.526, 5.794, -14.282], [2.436, 7.493, -14.336], [0.814, 2.524, -14.282], [8.343, 8.332, -14.327], [5.904, 0.824, -14.335], [1.694, 4.982, -14.265], [6.646, 3.334, -14.262], [4.17, 4.159, -14.206], [6.688, 7.488, -13.056], [1.651, 0.828, -13.06], [8.345, 4.159, -12.982], [4.993, 2.398, -13.025], [3.344, 5.92, -13.026], [3.683, 1.028, -11.886], [4.652, 7.282, -11.881], [7.914, 6.024, -11.787], [0.439, 2.294, -11.79], [6.38, 2.103, -10.78], [1.964, 6.243, -10.774], [6.209, 6.299, -9.966], [2.144, 2.044, -9.968], [2.148, 4.326, -8.9], [6.208, 4.017, -8.898], [6.287, 0.208, -8.857], [2.064, 8.137, -8.854], [4.177, 4.172, -7.348], [4.176, 8.347, -7.405], [0.003, 4.173, -7.454], [-0.0, 8.348, -7.353], [4.193, 6.274, -5.899], [4.156, 2.072, -5.899], [-0.015, 6.237, -5.913], [0.015, 2.111, -5.913], [6.262, 2.087, -4.428], [6.262, 6.262, -4.428], [2.087, 2.087, -4.428], [2.087, 6.262, -4.428], [6.262, 4.174, -2.952], [6.262, 0.0, -2.952], [2.087, 4.174, -2.952], [2.087, 0.0, -2.952], [0.0, 8.349, -1.476], [0.0, 4.174, -1.476], [4.174, 8.349, -1.476], [4.174, 4.174, -1.476], [0.0, 2.087, 0.0], [0.0, 6.262, 0.0], [4.174, 2.087, 0.0], [4.174, 6.262, 0.0], [2.087, 6.262, 1.476], [2.087, 2.087, 1.476], [6.262, 6.262, 1.476], [6.262, 2.087, 1.476], [2.087, 0.0, 2.952], [2.087, 4.174, 2.952], [6.262, 0.0, 2.952], [6.262, 4.174, 2.952], [4.174, 4.174, 4.428], [4.174, 8.349, 4.428], [0.0, 4.174, 4.428], [0.0, 0.0, 4.428], [4.199, 6.247, 5.912], [4.161, 2.106, 5.898], [-0.024, 6.277, 5.912], [0.014, 2.069, 5.898], [6.262, 2.088, 7.345], [6.262, 6.262, 7.452], [2.088, 2.088, 7.402], [2.088, 6.263, 7.35], [1.881, 4.2, 8.851], [2.295, 8.326, 8.852], [6.42, 4.118, 8.895], [6.106, 0.059, 8.894], [4.139, 4.126, 9.96], [0.038, 0.058, 9.961], [4.188, 8.23, 10.77], [8.339, 4.301, 10.771], [4.393, 5.828, 11.779], [8.122, 6.704, 11.781], [1.045, 1.604, 11.879], [3.136, 2.575, 11.877], [4.503, 1.266, 13.015], [8.023, 2.915, 13.013], [6.258, 6.267, 12.971], [1.241, 7.921, 13.051], [2.93, 4.607, 13.05], [6.262, 2.09, 14.195], [5.438, 7.965, 14.254], [7.083, 4.567, 14.25], [2.088, 6.265, 14.316], [2.927, 0.356, 14.323], [1.246, 3.822, 14.326], [7.895, 7.082, 14.272], [4.624, 5.448, 14.272], [0.422, 1.255, 14.319], [3.749, 2.925, 14.318], [2.086, 2.087, 15.7], [7.101, 0.427, 15.703], [5.42, 3.754, 15.697], [3.79, 7.066, 15.73], [0.385, 5.465, 15.726], [6.258, 2.092, 17.016], [2.929, 0.409, 17.029], [7.923, 7.115, 17.062], [4.604, 5.414, 17.061], [1.245, 3.771, 17.024], [2.087, 6.265, 17.032], [7.084, 4.6, 17.026], [3.756, 2.926, 17.041], [0.417, 1.254, 17.046], [5.438, 7.931, 17.034], [2.911, 4.591, 18.418], [7.927, 2.933, 18.402], [4.59, 1.254, 18.411], [1.266, 7.935, 18.424], [6.265, 6.263, 18.432], [3.749, 2.922, 19.772], [0.421, 1.265, 19.766], [5.421, 7.933, 19.772], [2.092, 6.264, 19.778], [7.1, 4.593, 19.774], [7.937, 7.095, 19.772], [4.585, 5.437, 19.766], [1.246, 3.755, 19.771], [6.261, 2.098, 19.765], [2.929, 0.421, 19.786], [0.423, 5.423, 21.129], [5.417, 3.77, 21.121], [2.082, 2.089, 21.137], [7.101, 0.423, 21.101], [3.762, 7.1, 21.142], [1.239, 3.754, 22.521], [6.244, 2.078, 22.478], [2.921, 0.42, 22.529], [7.948, 7.115, 22.484], [4.601, 5.434, 22.522], [5.434, 7.948, 22.513], [2.087, 6.265, 22.507], [7.094, 4.596, 22.506], [3.755, 2.926, 22.505], [0.413, 1.246, 22.518]]}}], "notes_on_the_results": {"notes": ["in cell 1 the two interfaces together are rich in the semiconductor's anions, as the search could choose among a face's endings and add atoms; a real contact with fewer to draw on could have another barrier", "the search could add or remove atoms at the chemical potentials given, as if from a reservoir, and the interface energy includes what that gained; had the two crystals been their only source, with pure elements left over, the same cells would give 1.47 J/m², or less if those elements reacted in turn"]}, "run_times": ["structure search with the learned potential PET-MAD, 2 runs (132 to 148 atoms): 1,117 to 1,133 s each on 16 vCPUs (AMD EPYC).", "r²SCAN relaxation in our DFT code (148 atoms): 210 s on 16 vCPUs (Intel Xeon).", "r²SCAN single point in our DFT code (148 atoms): 1,072 s on 16 vCPUs (Intel Xeon)."]}